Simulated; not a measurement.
{"formula": "Li3AuS2", "space_group": "Ibam", "property": "effective masses", "method": {"name": "r²SCAN without spin–orbit coupling or phonons, as the bare bands' conductivity masses, averaged over each edge's carriers at 300 K", "program": "The DFT code and BoltzTraP2 26.3.1", "known_error": "In our tests against HSE06 with spin–orbit coupling, r²SCAN's mean masses were 8% off for the electrons of 12 semiconductors and 13% off for the holes of nine, which were mostly too light."}, "notes": ["A carrier's mass is the harmonic mean over directions.", "The distance to the next band is the least at one k-point, among the states within 0.1 eV of the edge.", "Spin–orbit coupling on its heavy atoms can change the masses markedly.", "Coordinates of k are in the reciprocal axes of the conventional cell.", "The remaining notes are on the crystal's structure and ground state.", "The gap in r²SCAN is typically 20 to 30% too narrow, by our tests.", "With spin–orbit coupling a gap in r²SCAN is usually too narrow, so it needn't be nearer the real one than the gap without."], "caution": "The crystal's structure or ground state is in some doubt; see the notes after the results.", "structure": {"cell": {"a": 5.786, "b": 11.268, "c": 6.295}, "sites": [["Li", "4a", 0, 0, 0.25], ["Li", "8g", 0, 0.2723, 0.25], ["Au", "4d", 0.5, 0, 0], ["S", "8j", 0.2069, 0.1411, 0]], "relaxed_in": "r²SCAN", "starting_structure": "a measured one from the Crystallography Open Database"}, "values": {"electron_mass_mₑ": 0.43, "electron_masses_by_direction_mₑ": {"along a": 0.38, "along b": 0.45, "along c": 0.47}, "electron_density_of_states_mass_mₑ": 0.66, "effective_density_of_conduction_states_at_300_K_per_cm3": 1.4e+19, "conduction_bottom_at": "zone-boundary point k = (0, 1, 0)", "distance_to_the_next_conduction_band_eV": 0.58, "hole_mass_mₑ": 0.5, "hole_masses_by_direction_mₑ": {"along c": 0.22, "along b": 1.3, "along a": 1.3}, "hole_density_of_states_mass_mₑ": 0.76, "effective_density_of_valence_states_at_300_K_per_cm3": 1.7e+19, "valence_top_at": "zone-boundary point k = (0, 1, 0)", "distance_to_the_next_valence_band_eV": 0.32}, "ground_state": {"method": "r²SCAN", "program": "dft", "energy_above_hull_meV_per_atom": 0, "magnetic_order": "none"}, "notes_on_the_results": {"notes": ["The remaining notes are on the crystal's structure and ground state.", "Learned potentials relaxed some other structures of this formula and put them higher, and DFT didn't calculate them, so one may still be lower."]}, "run_times": {"this_property": ["r²SCAN single point with band energies (12 atoms, 48 k-points, bands at 48 k-points): 10 s on 4 vCPUs (AMD EPYC).", "r²SCAN single point with band energies, 5 runs (12 atoms, 48 k-points): from 6 s (bands at 162 k-points) to 10 s (bands at 320 k-points) on 16 vCPUs (AMD EPYC), summing to 44 s.", "BoltzTraP2, band interpolation and Boltzmann transport (12 atoms, 3 bands, 609 irreducible k-points): 21 s on 4 vCPUs (AMD EPYC).", "Together these used 14 vCPU-minutes."]}}